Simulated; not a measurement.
{"formula": "CsScGeS4", "space_group": "P2_1/m", "property": "effective masses", "method": {"name": "r²SCAN+rVV10 without spin–orbit coupling or phonons, as the bare bands' conductivity masses, averaged over each edge's carriers at 300 K", "program": "The DFT code and BoltzTraP2 26.3.1", "known_error": "In our tests against HSE06 with spin–orbit coupling, r²SCAN's mean masses were 8% off for the electrons of 12 semiconductors and 13% off for the holes of nine, which were mostly too light."}, "notes": ["A carrier's mass is the harmonic mean over directions.", "The distance to the next band is the least at one k-point, among the states within 0.1 eV of the edge.", "Values are capped at 50 mₑ. A heavier mass is only rough, and the interpolation's noise can make it far too light.", "Coordinates of k are in the reciprocal axes of the conventional cell.", "The remaining notes are on the crystal's structure and ground state.", "The gap in r²SCAN+rVV10 is typically 20 to 30% too narrow, by our tests."], "structure": {"cell": {"a": 6.197, "b": 6.672, "c": 9.29, "beta": 109.74}, "sites": [["Cs", "2e", 0.2533, 0.25, 0.4466], ["Sc", "2e", 0.2832, 0.25, 0.9548], ["Ge", "2e", 0.7272, 0.25, 0.8464], ["S", "2e", 0.9282, 0.25, 0.694], ["S", "2e", 0.9727, 0.25, 0.0776], ["S", "4f", 0.4815, -0.0037, 0.8149]], "relaxed_in": "r²SCAN+rVV10", "starting_structure": "a calculated one from the Alexandria database"}, "values": {"electron_mass_mₑ": 1.2, "electron_masses_by_direction_mₑ": {"along b": 0.54, "at 3° from a": 1.4, "at 3° from the normal to the ab plane": 20}, "electron_density_of_states_mass_mₑ": 1.8, "effective_density_of_conduction_states_at_300_K_per_cm3": 5.9e+19, "conduction_bottom_at": "zone-boundary point k = (0.5, 0, −0.5)", "distance_to_the_next_conduction_band_eV": 0.3, "hole_mass_mₑ": 1.3, "hole_masses_by_direction_mₑ": {"along b": 0.46, "at 2° from a": 23, "at 2° from the normal to the ab plane": "over 50"}, "hole_density_of_states_mass_mₑ": 5.9, "effective_density_of_valence_states_at_300_K_per_cm3": 3.6e+20, "valence_top_at": "near k = (0.29, 0, −0.25)", "distance_to_the_next_valence_band_eV": 0.37}, "ground_state": {"method": "r²SCAN+rVV10", "program": "dft", "energy_above_hull_meV_per_atom": 36, "magnetic_order": "none"}, "notes_on_the_results": {"notes": ["Holes, whose edge lies at a point near k = (0.29, 0, −0.25): 0.46 mₑ along b, 23.0 at 2° from a and 160 at 2° from the normal to the ab plane, with a harmonic mean of 1.35. Their density-of-states mass, with all bands and valleys, is 5.85 mₑ. At the edge's own wavevector, the next band lies 0.56 eV lower. Among the states within 0.1 eV of the edge, that vertical distance falls to about 0.37 eV."]}, "run_times": {"this_property": ["r²SCAN+rVV10 single point with band energies, 5 runs (14 atoms, 24 k-points): from 10 s (bands at 50 k-points) to 32 s (bands at 213 k-points) on 16 vCPUs (Intel Xeon), summing to 1.9 min.", "r²SCAN+rVV10 single point with band energies (14 atoms, 24 k-points, bands at 1 k-point): 14 s on 4 vCPUs (Intel Xeon).", "BoltzTraP2, band interpolation and Boltzmann transport (14 atoms, 4 bands, 485 irreducible k-points): 3 s on 4 vCPUs (AMD EPYC).", "Together these used 32 vCPU-minutes."]}}